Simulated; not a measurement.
{"formula": "YAl3C3", "space_group": "P6_3/mmc", "property": "vacancy", "of": {"defect": "C vacancy", "site": ["C", "4f", "1/3", "2/3", 0.0935], "charge": 0}, "method": {"name": "r²SCAN supercell, relaxed in a fixed cell", "program": "dft", "known_error": "In 25 pure metals the vacancy's energy was 0.3 eV from the measured one on average and up to 1.1 eV off, and five vacancies other than O's in compounds with a gap were 0.2 to 1.1 eV too low; no alloy or metallic compound was checked, and of magnetic compounds only two oxides, whose O vacancies were 0.3 and 0.9 eV too high."}, "notes": ["It is in a supercell of 126 atoms that repeats every 10.3 Å.", "In the compound the chemical potential of C is at most its element's, and wherever it is lower, the vacancy costs less by as much.", "This functional tends to spread electrons that may really be localised, with a distortion and a deep level, and no starting structure was made to localise a single one.", "Only the neutral defect was calculated, though in a crystal with a gap a charged one may cost less.", "An element's sites are numbered in the order in which the structure lists them.", "The remaining notes are on the crystal's structure and ground state.", "In an intermetallic compound, boride, carbide or silicide of a transition metal, the gap in r²SCAN can be too wide as well as too narrow."], "caution": "Some of these results are doubtful; see the notes after them.", "values": {"formation_energy_with_its_atom_put_in_its_element_eV": 1.31, "the_same_with_no_atom_moved_eV": 2.38, "element_as": "graphite (space group P6_3/mmc)", "change_of_net_moment_muB": 0.0}, "structure": {"cell": {"a": 3.421, "c": 17.275}, "sites": [["Y", "2a", 0, 0, 0], ["Al", "2c", "1/3", "2/3", 0.25], ["Al", "4f", "1/3", "2/3", 0.6342], ["C", "2d", "1/3", "2/3", 0.75], ["C", "4f", "1/3", "2/3", 0.0935]], "relaxed_in": "r²SCAN", "starting_structure": "a calculated one from the Materials Project"}, "ground_state": {"method": "r²SCAN", "program": "dft", "energy_above_hull_meV_per_atom": 0, "magnetic_order": "none"}, "notes_on_the_results": {"notes": ["Of the sites that DFT relaxed, the cheapest is C2.", "Relaxing moves the nearest atoms: 3 Al by 0.22 Å outwards. The only distance that shortens by 0.4 Å or more, to under 3.6 Å, is Al–C, from 2.70 to 2.29 Å.", "The crystal's gap in r²SCAN is 0.22 eV, and the vacancy leaves 2.0 electrons in the conduction band or near it. Electrons or holes crowd the band of so small a cell, and an estimate of that, 0.40 eV, has been taken off the energy. Even so, the vacancy's energy can lie 0.5 eV from a lone one's.", "The vacancy is set against the supercell relaxed without it, which lies 0.09 eV under the undistorted crystal. A learned potential (PET-OMat) gave DFT its first guesses. It finds the crystal itself ready to distort, as DFT does, so it didn't look for other minima, and one may be lower. Also relaxed: C1, 0.95 eV higher (its largest move is C's 0.13 Å and its highest filled level lies about 0.5 eV above the valence band)."]}, "run_times": {"this_property": ["The learned potential PET-OMat, relaxations of a supercell with a vacancy (125 atoms, 2 defect positions): 1.9 min on 16 vCPUs (Intel Xeon).", "r²SCAN relaxation in a fixed cell, 3 runs (18 k-points): from 53 s (125 atoms, 6 steps) to 86 s (126 atoms, 6 steps) on 16 vCPUs (AMD EPYC), summing to 3.7 min.", "r²SCAN single point, 8 runs: from 42 s (125 atoms, 18 k-points) to 1.7 min (125 atoms, 18 k-points, spin-polarised) on 16 vCPUs, summing to 9.9 min.", "r²SCAN single point, 2 runs (14 atoms): 6 s (162 k-points) and 9 s (432 k-points) on 4 vCPUs (AMD EPYC).", "Together these used 4.2 vCPU-hours.", "Its runs, timed or not, include those on the perfect crystal, but not any shared ones behind its element's energy."]}}